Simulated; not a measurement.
{"formula": "La3Y13O24", "space_group": "C2", "property": "second-order optical susceptibility", "method": {"name": "r²SCAN perturbation theory to third order, for the electrons at low frequency with the ions held", "program": "The DFT code, with our own scripts for the figures over directions", "known_error": "In our tests on 17 crystals with gaps over 1.5 eV in r²SCAN, a main entry was typically 15% from the one measured with infrared light and at worst 3 times it, in NaNO₂, and small entries were far rougher."}, "notes": ["The response has local fields but no excitons, and keeps r²SCAN's own gap, which is about 4.2 eV on its k-mesh, though a mesh can miss the band edges.", "d is half of χ⁽²⁾, in Voigt's notation with x along a, y along b and z normal to both. Symmetry, and Kleinman's at low frequency, gives the entries that aren't listed, and all change sign in the inverted crystal.", "A powder's d is Kurtz and Perry's root mean square over orientations, which ignores phase matching. The largest d is a size, without its sign.", "Miller's ratio is the powder's d over the cube of the mean linear susceptibility.", "A direction in square brackets is a lattice vector's.", "The remaining notes are on the crystal's structure and ground state.", "The gap in r²SCAN is typically 20 to 30% too narrow, by our tests."], "values": {"powder_d_pm_per_V": 0.49, "largest_d_with_pump_and_harmonic_polarised_alike_pm_per_V": 0.79, "light_polarised_for_that_d": "along [110]", "d_pm_per_V": {"d16": -0.7, "d23": 0.43, "d22": 0.09, "d14": -0.03}, "refractive_indices_for_light_polarised": {"along b": 1.952, "at θ = 47° from z and φ = 180° from x": 1.953, "at θ = 43° from z and φ = 0° from x": 1.956}, "miller_ratio_pm_per_V": 0.022}, "structure": {"cell": {"a": 15.157, "b": 10.759, "c": 10.746, "beta": 134.78}, "sites": [["La", "2a", 0, 0, 0], ["La", "4c", 0.2199, 0.5264, 0.9707], ["Y", "2a", 0, 0.4899, 0], ["Y", "2b", 0, 0.0599, 0.5], ["Y", "2b", 0, 0.5624, 0.5], ["Y", "4c", 0.0048, 0.7742, 0.2538], ["Y", "4c", 0.0065, 0.2806, 0.2618], ["Y", "4c", 0.2191, 0.0282, 0.4716], ["Y", "4c", 0.2476, 0.7792, 0.7123], ["Y", "4c", 0.2492, 0.2751, 0.7792], ["O", "4c", 0.0971, 0.406, 0.7005], ["O", "4c", 0.0968, 0.6467, 0.9926], ["O", "4c", 0.098, 0.9076, 0.4873], ["O", "4c", 0.1056, 0.153, 0.2232], ["O", "4c", 0.1229, 0.1422, 0.771], ["O", "4c", 0.1275, 0.9043, 0.9759], ["O", "4c", 0.1298, 0.636, 0.478], ["O", "4c", 0.131, 0.4204, 0.2822], ["O", "4c", 0.1329, 0.3649, 0.0162], ["O", "4c", 0.134, 0.6855, 0.7497], ["O", "4c", 0.1421, 0.1761, 0.5242], ["O", "4c", 0.1487, 0.8749, 0.2736]], "relaxed_in": "r²SCAN", "starting_structure": "a guess, made by putting other elements into another crystal's structure, and relaxing or resizing it with learned potentials"}, "ground_state": {"method": "r²SCAN", "program": "dft", "energy_above_hull_meV_per_atom": 17, "magnetic_order": "none"}, "run_times": {"this_property": ["r²SCAN DFPT Raman tensors and χ⁽²⁾ with their ground state (40 atoms, 2×2×2 k-mesh, further k-points of its own for the field's response): 3.3 min on 16 vCPUs (AMD EPYC)."]}}